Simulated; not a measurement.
{"formula": "Mg3MnN4", "space_group": "Pmn2_1", "property": "band gap", "method": {"name": "HSE06, without phonons or spin–orbit coupling", "program": "dft", "known_error": "In our tests on 44 magnetic insulators of 3d metals, HSE06 missed the measured gap, mostly an edge of absorption, by 0.7 eV on average, and was usually too wide."}, "notes": ["The least direct gap is taken within one spin.", "HSE06's band edges were sought on its k-mesh, at points where the ground state's bands lie at or near their edges, and where its own levels pointed to a narrower gap. So a place that symmetry doesn't fix is usually taken from those bands, and is only rough.", "HSE06 can hold up moments and open a false gap in a compound that is really a metal, as many with one d electron or a mixed valence are.", "Coordinates of k are in the reciprocal axes of the conventional cell.", "The remaining notes are on the crystal's structure and ground state.", "r²SCAN can give a metal moments that are too large, or that the real one lacks, and can choose the wrong order."], "caution": "The crystal's structure or ground state is in some doubt; see the notes after the results.", "structure": {"cell": {"a": 6.526, "b": 5.679, "c": 5.161}, "sites": [["Mg", "2a", 0, 0.1509, 0], ["Mg", "4b", 0.2468, 0.3283, 0.4987], ["Mn", "2a", 0, 0.825, 0.4902], ["N", "2a", 0, 0.1156, 0.593], ["N", "2a", 0, 0.8205, 0.1586], ["N", "4b", 0.2215, 0.6819, 0.5949]], "relaxed_in": "r²SCAN", "starting_structure": "a calculated one from the Alexandria database"}, "values": {"band_gap_eV": 1.11, "gap_type": "indirect", "valence_top_at": "near k = (0.25, 0.5, 0)", "conduction_bottom_at": "zone-boundary point k = (0.5, 0.5, 0.5)", "least_direct_gap_eV": 1.36, "least_direct_gap_at": "near k = (0.14, 0.38, 0)"}, "ground_state": {"method": "r²SCAN", "program": "dft", "energy_above_hull_meV_per_atom": 137, "band_gap_eV": 0.0, "magnetic_order": "ferromagnetic"}, "notes_on_the_results": {"notes": ["Both edges belong to the majority spin.", "The structure was relaxed as a metal's, since r²SCAN leaves it no gap.", "The remaining notes are on the crystal's structure and ground state.", "Without a U, r²SCAN may turn an insulating nitride with moments into a metal: in our tests HSE06 opened a gap of over 0.3 eV in 12 of 40 such metals."]}, "run_times": {"this_property": ["HSE06 single point with band energies (16 atoms, 72 k-points, bands at 12 k-points, spin-polarised): 82 s on 16 vCPUs (AMD EPYC)."]}}